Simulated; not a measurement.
{"formula": "CuSbOS", "space_group": "Pbcm", "property": "effective masses", "method": {"name": "r²SCAN without spin–orbit coupling or phonons, as the bare bands' conductivity masses, averaged over each edge's carriers at 300 K", "program": "The DFT code and BoltzTraP2 26.3.1"}, "notes": ["A carrier's mass is the harmonic mean over directions.", "The distance to the next band is the least at one k-point, among the states within 0.1 eV of the edge.", "Spin–orbit coupling on its heavy atoms can change the masses markedly.", "Coordinates of k are in the reciprocal axes of the conventional cell.", "The remaining notes are on the crystal's structure and ground state.", "r²SCAN puts Cu's and Ag's filled d levels too high, so such a compound's gap is typically 0.6 to 1.1 eV too narrow, and can close."], "caution": "Some of these results are doubtful; see the notes after them.", "values": {"electron_mass_mₑ": 0.65, "electron_masses_by_direction_mₑ": {"along a": 0.54, "along c": 0.62, "along b": 0.89}, "electron_density_of_states_mass_mₑ": 0.82, "effective_density_of_conduction_states_at_300_K_per_cm3": 1.8e+19, "conduction_bottom_at": "Γ", "distance_to_the_next_conduction_band_eV": 0.23, "hole_mass_mₑ": 2.7, "hole_masses_by_direction_mₑ": {"along b": 1.6, "along c": 3.1, "along a": 7.6}, "hole_density_of_states_mass_mₑ": 4.0, "effective_density_of_valence_states_at_300_K_per_cm3": 2e+20, "valence_top_at": "near k = (0.5, 0, 0.17)", "distance_to_the_next_valence_band_eV": 0.0}, "structure": {"cell": {"a": 9.348, "b": 5.618, "c": 10.54}, "sites": [["Cu", "8e", 0.0345, 0.0934, 0.1028], ["Sb", "4c", 0.3945, 0.25, 0], ["Sb", "4d", 0.3213, 0.8055, 0.25], ["O", "8e", 0.4645, 0.5642, 0.613], ["S", "4c", 0.8472, 0.25, 0], ["S", "4d", 0.1947, 0.1904, 0.25]], "relaxed_in": "r²SCAN", "starting_structure": "a calculated one from the Open Quantum Materials Database"}, "ground_state": {"method": "r²SCAN", "program": "dft", "energy_above_hull_meV_per_atom": 62, "magnetic_order": "none"}, "notes_on_the_results": {"notes": ["HSE06 puts the conduction bottom at zone-boundary point k = (0.5, 0, 0), so the electrons' masses may differ from these.", "The gap of these bands, 0.84 eV, is well under HSE06's with spin–orbit coupling, 1.53, so their edges may be other states than the real ones, or have other shapes."], "on_the_method": {"known_error": "These bands' gap is far from HSE06's, which our tests don't cover, and a light band's mass can then be off by a factor of two or more."}}, "run_times": {"this_property": ["r²SCAN single point with band energies, 7 runs (32 atoms, 54 k-points): from 16 s (bands at 1 k-point) to 94 s (bands at 320 k-points) on 16 vCPUs (AMD EPYC), summing to 7.5 min.", "BoltzTraP2, band interpolation and Boltzmann transport (32 atoms, 7 bands, 621 irreducible k-points): 9 s on 4 vCPUs (Intel Xeon).", "Together these used 2.0 vCPU-hours."]}}